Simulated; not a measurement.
{"formula": "BaCaTa2O7", "space_group": "Immm", "property": "dielectric response", "method": {"name": "r²SCAN perturbation theory, at 0 K", "program": "dft", "known_error": "In our tests against measurements, in r²SCAN, electronic permittivities under 5, in transition metals' compounds, were typically 10% off (4 crystals), and static ones over 40 were from 6 to 130% too high, the largest worst (8, mostly measured at room temperature)."}, "notes": ["The indices and the reflectance, at normal incidence, hold well below the gap and above the vibrations, and the polarisability is by Clausius and Mossotti's relation. A single permittivity is a mean over directions, and the single index and the reflectance follow from the mean electronic permittivity. The principal indices are listed lowest first, and the birefringence is their spread.", "Tensors have x along a and y in the plane of a and b, and a Born tensor is that of the atom at its site's listed position, with a row for each direction of the field. An element's sites are numbered in the structure's order.", "The listed frequencies are harmonic, at Γ and transverse, with each degenerate set given once. Stability away from Γ wasn't calculated.", "The values leave out spin–orbit coupling.", "The remaining notes are on the crystal's structure and ground state.", "The gap in r²SCAN is typically 20 to 30% too narrow, by our tests."], "caution": "Some of these results are doubtful; see the notes after them.", "values": {"static_permittivity": 45.7, "electronic_permittivity": 4.27, "ionic_permittivity": 41.4, "refractive_index": 2.07, "principal_refractive_indices": [2.039, 2.072, 2.09], "birefringence": 0.052, "reflectance_below_the_gap": 0.121, "electronic_polarisability_Å3_per_formula_unit": 19.3, "static_permittivity_tensor": [[51.0, 0, 0], [0, 66.1, 0], [0, 0, 20.1]], "electronic_permittivity_tensor": [[4.29, 0, 0], [0, 4.37, 0], [0, 0, 4.16]], "born_charges_e": [{"site": "Ba", "mean": 2.85, "tensor": [[2.5, 0, 0], [0, 2.86, 0], [0, 0, 3.17]]}, {"site": "Ca1", "mean": 2.38, "tensor": [[2.55, 0, 0], [0, 2.28, 0], [0, 0, 2.3]]}, {"site": "Ca2", "mean": 2.43, "tensor": [[2.63, 0, 0], [0, 2.73, 0], [0, 0, 1.91]]}, {"site": "Ta", "mean": 7.08, "tensor": [[7.41, 0, 0], [0, 7.49, 0.5], [0, -0.42, 6.36]]}, {"site": "O1", "mean": -2.84, "tensor": [[-2.11, 0, 0], [0, -2.01, 0], [0, 0, -4.4]]}, {"site": "O2", "mean": -2.97, "tensor": [[-1.36, 0, 0], [0, -5.86, 0], [0, 0, -1.68]]}, {"site": "O3", "mean": -2.88, "tensor": [[-1.91, 0, 0], [0, -5.18, 0], [0, 0, -1.54]]}, {"site": "O4", "mean": -2.88, "tensor": [[-5.62, 0, 0], [0, -1.65, -0.07], [0, 0.07, -1.37]]}, {"site": "O5", "mean": -2.48, "tensor": [[-1.65, 0, 0], [0, -1.99, 0.55], [0, 0.34, -3.81]]}], "infrared_active_frequencies_cm-1": [74, 76, 105, 106, 119, 146, 150, 165, 172, 188, 196, 209, 210, 242, 244, 268, 297, 311, 319, 337, 350, 373, 379, 439, 574, 580, 594, 648, 789, 862], "permittivity_that_each_adds": [1.43, 6.0, 2.27, 4.14, 0.92, 6.8, 0.46, 2.86, 7.54, 0.0, 2.45, 0.0, 1.32, 1.35, 0.44, 0.01, 0.05, 0.01, 0.12, 0.66, 0.01, 0.02, 0.74, 0.02, 0.58, 0.62, 0.54, 0.04, 0.02, 0.0], "other_optical_frequencies_cm-1": [64, 70, 71, 71, 91, 92, 92, 135, 140, 180, 187, 194, 242, 257, 260, 280, 281, 298, 300, 333, 333, 338, 409, 451, 492, 535, 545, 561, 570, 575, 684, 810, 862], "highest_polar_longitudinal_frequency_cm-1": 865}, "structure": {"cell": {"a": 3.967, "b": 7.741, "c": 20.136}, "sites": [["Ba", "4i", 0, 0, 0.2404], ["Ca", "2a", 0, 0, 0], ["Ca", "2d", 0.5, 0, 0.5], ["Ta", "8l", 0, 0.2514, 0.3998], ["O", "4h", 0, 0.1864, 0.5], ["O", "4i", 0, 0, 0.3824], ["O", "4j", 0.5, 0, 0.0709], ["O", "8l", 0, 0.2441, 0.087], ["O", "8l", 0, 0.3029, 0.3094]], "relaxed_in": "r²SCAN", "starting_structure": "a guess, made by putting other elements into another crystal's structure, and relaxing or resizing it with learned potentials"}, "ground_state": {"method": "r²SCAN", "program": "dft", "energy_above_hull_meV_per_atom": 0, "magnetic_order": "none"}, "notes_on_the_results": {"notes": ["The k-mesh may be coarse for the vibrations. It wasn't refined further, since a small error in their forces would change the static permittivity by under 4%.", "Of the 41.4 that the ions add to the mean permittivity, 7.54 comes from the vibration at 172 cm⁻¹ (kinetic energy 61% O, 25% Ca and 14% Ta), 6.80 from that at 146 cm⁻¹ (61% O and 30% Ca) and 6.00 from that at 76 cm⁻¹ (45% Ba, 30% Ta and 17% Ca). The lowest vibration that adds 0.1 or more is at 74 cm⁻¹ (69% Ba and 25% Ta), and adds 1.43. The polar vibrations' mean frequency, weighted by what each adds and taken over inverse squares, is 122 cm⁻¹.", "The lowest optical vibration's kinetic energy is 83% Ta and 13% Ba, and the highest one's 100% O.", "The structure's symmetry forbids piezoelectricity."]}, "run_times": {"this_property": ["r²SCAN DFPT Γ-point phonons, permittivity and Born charges with their ground state (22 atoms, 36 k-points, further k-points of its own for the field's response): 1.7 min on 16 vCPUs (Intel Xeon)."]}}